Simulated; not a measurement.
{"formula": "Ga4Se3S", "space_group": "P6_3mc", "property": "band gap", "method": {"name": "HSE06, without phonons or spin–orbit coupling, but for the values that name the coupling", "program": "dft", "known_error": "In our tests on 150 semiconductors to which it gave 1 to 4 eV, HSE06 missed the measured gap by 0.3 eV on average, and was up to about 1 eV too narrow in ionic ones."}, "values": {"band_gap_eV": 1.98, "gap_type": "indirect, but nearly direct", "valence_top_at": "Γ", "conduction_bottom_at": "M", "least_direct_gap_eV": 1.99, "least_direct_gap_at": "Γ", "band_gap_with_spin_orbit_eV": 1.96}, "structure": {"cell": {"a": 3.712, "c": 31.907}, "sites": [["Ga", "2a", 0, 0, 0], ["Ga", "2a", 0, 0, 0.0763], ["Ga", "2b", "1/3", "2/3", 0.2467], ["Ga", "2b", "1/3", "2/3", 0.3228], ["Se", "2a", 0, 0, 0.2098], ["Se", "2a", 0, 0, 0.3597], ["Se", "2b", "1/3", "2/3", 0.9632], ["S", "2b", "1/3", "2/3", 0.108]], "relaxed_in": "r²SCAN+rVV10", "starting_structure": "a calculated one, made by putting other elements into a structure from the Materials Project or the Crystallography Open Database and relaxing it with the learned potential PET-OMat"}, "ground_state": {"method": "r²SCAN+rVV10", "program": "dft", "energy_above_hull_meV_per_atom": 8, "band_gap_eV": 1.54, "magnetic_order": "none"}, "notes_on_the_results": {"notes": ["The gap with spin–orbit coupling is HSE06's, less the 0.02 eV that the coupling takes from the gap in r²SCAN on this structure."]}, "run_times": {"this_property": ["HSE06 single point with band energies (16 atoms, 36 k-points, bands at 3 k-points): 62 s on 16 vCPUs (AMD EPYC).", "r²SCAN single point, 2 runs (16 atoms): 29 s (36 k-points) and 29 s (200 k-points) on 4 vCPUs (AMD EPYC).", "r²SCAN single point with band energies, 3 runs (16 atoms, 36 k-points): from 14 s (bands at 10 k-points) to 38 s (bands at 42 k-points) on 4 vCPUs, summing to 86 s.", "r²SCAN+SOC single point with band energies (16 atoms, 36 k-points, with a search for the band edges over many further k-points): 74 s on 16 vCPUs (AMD EPYC).", "Together these used 46 vCPU-minutes.", "Of these, the runs added for a study of the band edges with spin–orbit coupling (methods run: r²SCAN, r²SCAN+SOC) used 29 vCPU-minutes.", "A calculation may also rest on runs that weren't added for it."]}}